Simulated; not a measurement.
{"formula": "C14H10BrNO2", "space_group": "P-1", "property": "refractive index and optical absorption", "method": {"name": "r²SCAN+rVV10 by independent particles, moved to HSE06's gap, without excitons, local fields, phonons or spin–orbit coupling", "program": "dft", "known_error": "In our tests on three crystals of molecules or rare-gas atoms the refractive index was 6 to 9% too high, partly because their relaxed cells are denser than the measured ones."}, "notes": ["Local fields, which are strong in a molecule or a molecular ion, would lower the index most along its bonds, and can halve the birefringence, though they hardly changed a carbonate's.", "The onsets rest on HSE06's gap, which is too narrow in such crystals, and leave out excitons, which lower a real edge and so take back much of that error, or reverse it. In our two tests, that gap lay 0.3 and 0.4 eV above the measured edge of absorption.", "Coordinates of k are in the reciprocal axes of the conventional cell.", "The remaining notes are on the crystal's structure and ground state.", "In a crystal of molecules, the gap in r²SCAN+rVV10 was typically 35 to 45% narrower than by G₀W₀ in our tests."], "values": {"refractive_index_at_long_wavelengths": 1.83, "electronic_permittivity": 3.35, "refractive_index_at_589_nm": 1.88, "refractive_index_at_589_nm_by_polarisation": {"at 44° from a": 1.72, "at 37° from b": 1.87, "at 53° from b": 2.04}, "birefringence_at_long_wavelengths": 0.289, "birefringence_at_589_nm": 0.323, "abbe_number": 23, "onset_of_direct_absorption_at_1_per_μm_eV": 4.76, "onset_above_band_gap_eV": 0.22, "onset_of_direct_absorption_at_10_per_μm_eV": 4.83, "direct_absorption_at_589_nm_per_μm": 0, "efficiency_of_an_ideal_solar_cell_0.5_μm_thick_by_direct_absorption_percent": 0.0}, "structure": {"cell": {"a": 5.262, "b": 9.932, "c": 11.572, "alpha": 108.88, "beta": 101.97, "gamma": 92.28}, "sites": [["C", "2i", 0.0026, 0.1764, 0.158], ["C", "2i", 0.0523, 0.327, 0.7095], ["C", "2i", 0.0754, 0.4752, 0.7382], ["C", "2i", 0.0602, 0.4442, 0.1777], ["C", "2i", 0.1055, 0.74, 0.2379], ["C", "2i", 0.2156, 0.5159, 0.1261], ["C", "2i", 0.2199, 0.1434, 0.2487], ["C", "2i", 0.2457, 0.6618, 0.1538], ["C", "2i", 0.2536, 0.2845, 0.0469], ["C", "2i", 0.2636, 0.216, 0.3778], ["C", "2i", 0.3612, 0.909, 0.5849], ["C", "2i", 0.3874, 0.044, 0.2042], ["C", "2i", 0.4047, 0.9825, 0.7129], ["C", "2i", 0.4728, 0.1906, 0.4604], ["H", "2i", 0.0561, 0.9143, 0.9292], ["H", "2i", 0.1222, 0.8555, 0.2634], ["H", "2i", 0.1691, 0.8001, 0.8041], ["H", "2i", 0.1587, 0.264, 0.6442], ["H", "2i", 0.1343, 0.2934, 0.4136], ["H", "2i", 0.1989, 0.9288, 0.5199], ["H", "2i", 0.278, 0.0603, 0.7505], ["H", "2i", 0.3714, 0.7122, 0.1126], ["H", "2i", 0.3592, 0.9879, 0.1044], ["H", "2i", 0.491, 0.7509, 0.4397], ["O", "2i", 0.3276, 0.176, 0.9863], ["O", "2i", 0.3319, 0.4178, 0.0462], ["N", "2i", 0.0853, 0.2997, 0.1253], ["Br", "2i", 0.2907, 0.5578, 0.6602]], "relaxed_in": "r²SCAN+rVV10", "starting_structure": "a measured one from the Crystallography Open Database"}, "ground_state": {"method": "r²SCAN+rVV10", "program": "dft", "energy_above_hull_meV_per_atom": 257, "magnetic_order": "none"}, "notes_on_the_results": {"notes": ["Every transition is moved up by 0.79 eV, which makes the least direct gap 4.76 eV, as in HSE06. The band gap in HSE06 is 4.54 eV, and without phonons nothing is absorbed between the two.", "The transition across r²SCAN+rVV10's least direct gap, at the zone-boundary point k = (0, 0.5, 0), is weak: its Kane energy 2|p|²/m is 0.60 eV, as a mean over polarisations. The first transition at that point whose mean Kane energy is 1 eV or more lies 0.25 eV higher. But absorption is strong just above that gap, so the transition across the least direct gap doesn't describe the edge.", "The polarisations' onsets lie close together: their spread, from where one reaches 1 per μm to where all do, is 0.07 eV.", "Up to 12 eV, the mean ε₂, smoothed by 0.1 eV, has peaks of 4.6 at 5.0 eV, 6.1 at 5.6 eV and 2.0 at 9.0 eV."]}, "run_times": {"this_property": ["HSE06 single point with band energies (56 atoms, 12 k-points, bands at 5 k-points): 52 s on 16 vCPUs (Intel Xeon).", "r²SCAN+rVV10 single point with independent-particle optics (56 atoms, 48 k-points, 225 bands, k·p interpolation between the k-points): 84 s on 16 vCPUs (Intel Xeon).", "r²SCAN+rVV10 single point with independent-particle optics (56 atoms, 48 k-points, 1 k-point for the optics, 85 empty bands): 34 s on 16 vCPUs (Intel Xeon).", "Together these used 45 vCPU-minutes."]}}